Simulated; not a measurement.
{"formula": "TiTaRh", "space_group": "C2/m", "property": "plasma frequency and Fermi velocity", "method": {"name": "r²SCAN", "program": "The DFT code and BoltzTraP2 26.3.1", "known_error": "In our tests on 28 metals, its plasma frequencies missed the measured ones by 13% in the median and were mostly too high, most of all in the magnets Fe and FeSn, at 1.7 and 2.6 times the measured."}, "notes": ["BoltzTraP2 interpolated the bands from 1527 irreducible k-points. The sums over the Fermi surface are at 300 K, without spin–orbit coupling. The plasma frequency is Drude's, unscreened. All electrons are taken to have one mean free path λ, which isn't calculated. Correlations that make electrons heavier are left out."], "values": {"plasma_frequency_eV": 4.69, "rms_fermi_velocity_1e5_m_per_s": 4.56, "resistivity_times_mean_free_path_1e-16_ohm_m2": 11.1, "lowest_plasma_frequency_eV": 3.87, "highest_plasma_frequency_eV": 5.46, "resistivity_times_mean_free_path_along_best_axis_1e-16_ohm_m2": 8.22, "resistivity_times_mean_free_path_along_worst_axis_1e-16_ohm_m2": 15.9}, "structure": {"cell": {"a": 10.267, "b": 3.148, "c": 6.234, "beta": 107.72}, "sites": [["Ti", "4i", 0.3402, 0, 0.1667], ["Ta", "4i", 0.3366, 0, 0.671], ["Rh", "2a", 0, 0, 0], ["Rh", "2c", 0, 0, 0.5]], "relaxed_in": "r²SCAN", "starting_structure": "a calculated one from the Alexandria database"}, "ground_state": {"method": "r²SCAN", "program": "dft", "energy_above_hull_meV_per_atom": 67, "magnetic_order": "none"}, "notes_on_the_results": {"notes": ["The plasma frequency is 5.46 eV along b, 4.59 along c and 3.87 normal to the bc plane, with a root mean square of 4.69. On their own k-mesh, these sums have 0.65 states per eV and atom at the Fermi level.", "The resistivity times λ is 8.22 × 10⁻¹⁶ Ω m² along b, 11.6 at 7° from c and 15.9 at 7° from the normal to the bc plane, with a harmonic mean of 11.1."]}, "run_times": {"this_property": ["r²SCAN single point with band energies, 5 runs (6 atoms, 525 k-points): from 8 s (bands at 239 k-points) to 14 s (bands at 1,527 k-points) on 16 vCPUs (AMD EPYC), summing to 51 s.", "BoltzTraP2, band interpolation and Boltzmann transport, 3 runs (6 atoms, 6 bands): from 5 s (239 irreducible k-points) to 11 s (1,527 irreducible k-points) on 4 vCPUs (Intel Xeon), summing to 21 s.", "Together these used 15 vCPU-minutes."]}}